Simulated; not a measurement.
{"formula": "BaPbCl4", "space_group": "P4/mmm", "property": "refractive index and optical absorption", "method": {"name": "r²SCAN with spin–orbit coupling, by independent particles, with the shift that would give HSE06's gap without the coupling, and without excitons, local fields or phonons", "program": "dft", "known_error": "In our tests it missed 15 measured gaps of compounds of Tl, Pb or Bi by 0.4 eV on average, mostly too low, and eight refractive indices were 4% too high."}, "notes": ["Each transition is smeared by 0.1 eV, which limits how well an onset is placed.", "In our tests on five halides of Tl or Pb, HSE06's gap with the coupling was 0.4 to 1.0 eV narrower than the measured one.", "The remaining notes are on the crystal's structure and ground state.", "Without spin–orbit coupling, the gap in r²SCAN+rVV10 of a halide of Tl or Pb is typically about 10% too narrow.", "With spin–orbit coupling a gap in r²SCAN+rVV10 is usually too narrow, so it needn't be nearer the real one than the gap without."], "values": {"refractive_index_at_long_wavelengths": 1.91, "electronic_permittivity": 3.67, "refractive_index_at_589_nm": 1.97, "refractive_index_at_589_nm_by_polarisation": {"across c": 1.97, "along c": 1.96}, "birefringence_at_long_wavelengths": 0.007, "birefringence_at_589_nm": 0.009, "abbe_number": 23, "onset_of_direct_absorption_at_1_per_μm_eV": 4.35, "onset_above_band_gap_eV": 0.59, "onset_of_direct_absorption_at_10_per_μm_eV": 4.71, "direct_absorption_at_589_nm_per_μm": 0, "efficiency_of_an_ideal_solar_cell_0.5_μm_thick_by_direct_absorption_percent": 0.0}, "structure": {"cell": {"a": 5.028, "c": 7.146}, "sites": [["Ba", "1a", 0, 0, 0], ["Pb", "1d", 0.5, 0.5, 0.5], ["Cl", "4i", 0, 0.5, 0.2606]], "relaxed_in": "r²SCAN+rVV10", "starting_structure": "a calculated one from the Alexandria database"}, "ground_state": {"method": "r²SCAN+rVV10", "program": "dft", "energy_above_hull_meV_per_atom": 33, "magnetic_order": "none"}, "notes_on_the_results": {"notes": ["Every transition is moved up by 0.70 eV, which without the coupling would make the least direct gap 4.79 eV, as in HSE06. The coupling narrows r²SCAN's least direct gap by 0.50 eV, to 3.59 eV, which the shift makes 4.29 eV. It narrows r²SCAN's band gap by 0.47 eV, and the same change turns the 4.23 eV in HSE06 into 3.77 eV.", "Some polarisation reaches 1 per μm at 4.32 eV, and at 4.57 eV all of them do, a spread of 0.25 eV. By axis, it is first reached at 4.32 eV across c and 4.57 eV along c.", "Up to 11 eV, the mean ε₂, smoothed by 0.1 eV, has peaks of 4.5 at 5.1 eV, 5.0 at 6.8 eV and 4.2 at 9.5 eV.", "Without the coupling, by the same functional and shift, absorption would reach 1 per μm at 4.83 eV, which is 0.60 eV above its band gap of 4.23 eV; the spread between polarisations would be 0.29 eV; the index at 589 nm would be 1.94; the Abbe number would be 28.0; a film's efficiency would be 0.0%."]}, "run_times": {"this_property": ["r²SCAN single point, 2 runs (6 atoms): 5 s (216 k-points) and 6 s (64 k-points) on 4 vCPUs (Intel Xeon).", "r²SCAN single point with band energies, 2 runs (6 atoms, 64 k-points): 3 s (bands at 7 k-points) and 4 s (bands at 41 k-points) on 4 vCPUs (AMD EPYC).", "HSE06 single point (6 atoms, 32 k-points): 8 s on 16 vCPUs (Intel Xeon).", "r²SCAN+SOC single point with band energies (6 atoms, 64 k-points, with a search for the band edges over many further k-points): 6 s on 16 vCPUs (AMD EPYC).", "r²SCAN+SOC single point with independent-particle optics (6 atoms, 108 k-points, 13,500-point k-mesh for the optics, 128 bands): 3.1 min on 16 vCPUs (AMD EPYC).", "r²SCAN single point with independent-particle optics (6 atoms, 108 k-points, 13,500-point k-mesh for the optics, 64 bands): 22 s on 16 vCPUs (AMD EPYC).", "r²SCAN single point with independent-particle optics (6 atoms, 96 k-points, 48-point k-mesh for the optics, 64 bands, k·p interpolation between the k-points): 26 s on 4 vCPUs (Intel Xeon).", "Together these used 63 vCPU-minutes."]}}